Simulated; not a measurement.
{"material": "amorphous Al₃₀Si₃₀Mg₂₆P₁₄ oxide", "nominal_atomic_percent": {"Al": 11.28, "Mg": 9.77, "O": 62.41, "P": 5.26, "Si": 11.28}, "how_its_cells_were_made": "The learned potential PET-MAD-S 1.6 cooled 6 melts of about 97 atoms (starting temperature 3700 to 4400 K) at 81 to 97 K/ps, with its pressure corrected to DFT's, to 45% of their starting temperature, and then to 300 K in a few ps. VASP, in r²SCAN+rVV10 without spin, then relaxed each glass's atoms and volume at 0 K. Springs kept the hot anions from pairing. So fast a quench leaves more disorder than a real glass has, and the composition may really crystallise or unmix.", "cells": 6, "density": {"method": "The volume that VASP's r²SCAN+rVV10 gave after the learned potential's quench.", "known_error": "It was 4% from the measured density (root mean square) in 45 oxide glasses and dense films.", "g_per_cm3": 2.77}, "thermal_conductivity": {"method": "Calculated by the harmonic theory of Allen and Feldman, in r²SCAN+rVV10 without spin, by our plane-wave PAW DFT code. That relaxed each cell's atoms again at its volume, to 0.003 eV/Å, and found its force constants by perturbation theory, at 500 eV and Γ. They were interpolated to 4×4×4 wavevectors, with the long-ranged forces of the Born charges. A mode's diffusivity sums its couplings to the others by the heat flux, and we gave that sum's delta function a Gaussian's standard deviation of 1.5 meV, which is four spacings of the lower half of the modes. The modes have Bose–Einstein statistics, and the structure is frozen at every temperature. Anharmonicity, the long free paths of sound waves, any electrons' heat and a film's interfaces are left out.", "known_error": "It usually reads low, and it failed its check on films. For about 55 bulk oxide glasses at room temperature, it gave a median 0.8 of the measured value, and 0.65 to 1.1 for eight in ten. About a quarter of those were measured as diffusivities, which we multiplied by our own heat capacities. For 19 oxide and nitride films the median was 0.8 too, but that range was 0.5 to 1.6, and it predicted the changes between one laboratory's films no better than assuming none. In–Zn and In–Ga–Zn oxides read 0.45 to 0.75, and no oxide of Hf or Zr could be checked. Other temperatures are nearly unchecked, and the cold values can be much lower still, as Si₃N₄'s was at 100 K.", "numerical_tests": "In tests on three to fourteen oxide cells each, other k-points, a higher cutoff or HSE06 moved the value at 300 K by under 2%. Twice the atoms moved Al₂O₃'s by 2%, and SiO₂'s by −1 ± 8%. VASP's force constants, with our own sum, agreed within 3% in two cells.", "at_300_k_w_per_m_k": 0.998, "its_standard_error_over_the_cells": 0.02, "by_cell_at_300_k_w_per_m_k": {"1": 0.987, "2": 1.06, "3": 1.01, "4": 0.98, "5": 1.01, "6": 0.941}, "thermal_diffusivity_at_300_k_mm2_per_s": 0.463, "by_temperature_w_per_m_k": {"100 K": 0.468, "150 K": 0.675, "200 K": 0.821, "250 K": 0.924, "300 K": 0.998, "400 K": 1.1, "500 K": 1.15, "600 K": 1.19}}, "minimum_thermal_conductivity": {"method": "Cahill and Pohl's formula, for comparison, with the speeds of sound from Voigt's averages of VASP's r²SCAN+rVV10 elastic constants. For those a learned potential proposed how the ions follow a strain.", "known_error": "For about 75 oxides and nitrides, the value at 300 K was a median 1.0 times the measured one, and 0.7 to 1.6 for eight in ten. Such cells' Young's moduli average about a fifth under the measured ones, so the speeds are probably a tenth low.", "longitudinal_and_transverse_speeds_km_per_s": [6.42, 3.63], "at_300_k_w_per_m_k": 1.2, "at_high_temperature_w_per_m_k": 1.4}, "thermodynamics": {"method": "Our harmonic sums over the same r²SCAN+rVV10 modes of our DFT code, at constant volume.", "known_error": "They weren't checked against measurements. They leave out anharmonicity, expansion, the glass transition and the configurational entropy.", "heat_capacity_j_per_g_k": {"100 K": 0.266, "150 K": 0.433, "200 K": 0.573, "250 K": 0.687, "300 K": 0.78, "400 K": 0.914, "500 K": 1.0, "600 K": 1.06}, "vibrational_entropy_at_300_k_j_per_k_and_mole_of_atoms": 14.4, "zero_point_energy_mev_per_atom": 95.2}, "vibrations": {"method": "Our sums over the same harmonic r²SCAN+rVV10 modes and Allen–Feldman diffusivities of our DFT code, with the cells pooled. A participation ratio is 1 where all atoms share a mode's energy equally.", "known_error": "They weren't checked against measurements. In four cells of various glasses, VASP's wavenumbers agreed within about 5 cm⁻¹ (root mean square). So small a cell describes the lowest band poorly, and overstates a localised mode's participation ratio.", "columns": ["per cent of the modes", "their mean diffusivity in mm²/s", "per cent of the conductivity at 300 K", "their mean participation ratio at Γ", "per cent of the infrared intensity at Γ, by the Born charges of every cell"], "by_wavenumber_per_cm": {"0 to 100": [4.5, 0.922, 13.9, 0.41, 0.3], "100 to 200": [12.7, 0.65, 27.1, 0.49, 1.7], "200 to 300": [14.0, 0.527, 22.5, 0.45, 3.9], "300 to 400": [13.5, 0.439, 16.2, 0.45, 8.2], "400 to 500": [11.8, 0.332, 9.3, 0.44, 10.1], "500 to 600": [9.5, 0.262, 5.0, 0.39, 8.4], "600 to 700": [7.3, 0.228, 2.7, 0.3, 7.2], "700 to 800": [5.9, 0.175, 1.3, 0.23, 7.3], "800 to 900": [3.8, 0.096, 0.4, 0.09, 9.9], "900 to 1000": [5.3, 0.14, 0.6, 0.12, 14.4], "1000 to 1100": [6.1, 0.16, 0.5, 0.14, 15.1], "1100 to 1200": [4.1, 0.205, 0.4, 0.11, 10.1], "1200 to 1300": [1.3, 0.139, 0.1, 0.05, 3.5]}}, "dielectric_response": {"method": "Perturbation theory in r²SCAN+rVV10 by our DFT code, on a shifted 2×2×2 mesh, with the ions' part from the harmonic modes at Γ. One soft mode can dominate that part in a cell, so these are medians over every cell.", "known_error": "These weren't themselves checked against measurements. In 356 oxide cells both constants were a median 2% above those of a method in VASP, whose static constant erred by about 25% against measured oxides. That one was 1.6 to 1.8 times too high for five of nine films with much La or Zr, and only 0.4 to 0.6 of the four highest measured constants, those of Nb₂O₅, SrTa₂O₆, LaLuO₃ and a bismuth borate.", "electronic_dielectric_constant": 2.51, "static_dielectric_constant": 6.49, "mean_born_charges_e": {"Al": 2.74, "Mg": 2.08, "O": -1.66, "P": 3.41, "Si": 3.09}}, "run_times": ["r²SCAN+rVV10 relaxation, perturbation theory with a field and Allen–Feldman sums in our DFT code, 6 runs (96 to 98 atoms): 320 to 456 s each on 16 vCPUs (AMD EPYC)."]}